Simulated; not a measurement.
{"formula": "Sr2Ca2As2O", "space_group": "I4/mmm", "property": "spin–orbit splittings at the band edges", "method": {"name": "r²SCAN with spin–orbit coupling", "program": "dft", "known_error": "In our tests on 11 semiconductors with no atom heavier than tellurium, r²SCAN's split-off energies were typically 5% under the measured ones (in Carrier and Wei, arXiv:cond-mat/0403409), while its gaps are usually too narrow, and its spin splittings have had only one test against measurement (Sakano et al., arXiv:1205.3005)."}, "notes": ["The bands, and so the gap, were made self-consistent with spin–orbit coupling, with no atom moved.", "The crystal has an inversion, which with time reversal keeps every level twofold, so no band's spins are split.", "Coordinates of k are in the reciprocal axes of the conventional cell.", "The remaining notes are on the crystal's structure and ground state.", "The gap in r²SCAN+rVV10 is typically 20 to 30% too narrow, by our tests."], "values": {"r²SCAN_gap_without_the_coupling_eV": 1.46, "r²SCAN_gap_with_the_coupling_eV": 1.38, "valence_top_at": "Γ", "conduction_bottom_at": "zone-boundary point k = (0, 0, 1)", "valence_split_off_energy_eV": 0.24, "valence_spin_splitting_meV": 0, "valence_spin_splitting_coefficient_α_eV_Å": 0, "conduction_spin_splitting_meV": 0, "conduction_spin_splitting_coefficient_α_eV_Å": 0}, "structure": {"cell": {"a": 4.6, "c": 16.058}, "sites": [["Sr", "4e", 0, 0, 0.1702], ["Ca", "4c", 0, 0.5, 0], ["As", "4e", 0, 0, 0.3682], ["O", "2a", 0, 0, 0]], "relaxed_in": "r²SCAN+rVV10", "starting_structure": "a calculated one, made by putting other elements into a structure from the Materials Project or the Crystallography Open Database and relaxing it with the learned potential PET-OMat"}, "ground_state": {"method": "r²SCAN+rVV10", "program": "dft", "energy_above_hull_meV_per_atom": 0, "magnetic_order": "none"}, "notes_on_the_results": {"notes": ["Without the coupling, the valence edge at Γ has three levels within 73 meV. With it, the second pair of levels there lies 48 meV lower than the first, and the third 275 meV lower. That fits one threefold level which the crystal field has split, with a split-off energy of 243 meV, though the levels' orbitals weren't examined.", "Without the coupling, the conduction edge isn't a threefold level that lies clear of the other bands, so it gets no split-off energy."]}, "run_times": {"this_property": ["r²SCAN single point, 2 runs (7 atoms): 7 s (75 k-points) and 9 s (243 k-points) on 4 vCPUs (AMD EPYC).", "r²SCAN single point with band energies, 6 runs (7 atoms, 75 k-points): from 5 s (bands at 6 k-points) to 16 s (bands at 55 k-points) on 4 vCPUs (AMD EPYC), summing to 50 s.", "r²SCAN+SOC single point with band energies (7 atoms, 75 k-points, with a search for the band edges over many further k-points): 9 s on 16 vCPUs (AMD EPYC).", "Together these used 6.8 vCPU-minutes."]}}